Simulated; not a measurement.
{"formula": "Ni15Ti4O24", "space_group": "P-3m1", "property": "Raman spectrum", "method": {"name": "harmonic modes at Γ, from force constants by displacements in r²SCAN+U, and Raman tensors by perturbation theory in PBEsol, with Placzek's formula for a powder's areas at 532 nm and 300 K, off resonance", "program": "The DFT code, with our own scripts for the modes, their symmetries and their areas", "known_error": "In our tests on 11 magnets with a gap, ten of them with a U, half of 62 measured Raman lines were met within 1.2%, and nine in ten within 3.8%."}, "notes": ["Strongest means of largest area. Widths aren't calculated, and a narrow line may stand taller.", "At third order the DFT code takes a magnet only in a GGA without a U, whose gap is usually far too narrow, and the response may then be several times too large. So the lines' areas, the permittivity and any longitudinal frequency are unsettled, and nothing that rests on them counts as a value.", "Only a few kinds of bond are examined in naming a mode's motion, so it may also stretch others.", "Scattering by magnons is left out.", "The remaining notes are on the crystal's structure and ground state.", "In our tests on oxides of divalent Mn or Ni, the gap in r²SCAN with a U was mostly too narrow, by up to 1.8 eV.", "r²SCAN+U can choose the wrong magnetic order, or give one to a crystal that really has none."], "caution": "Some of these results are doubtful; see the notes after them.", "values": {"lines_allowed_by_symmetry": 32, "strongest_line_cm-1": null, "strongest_line_percent_of_area": null, "strongest_line_efficiency_1e-9_per_cm_per_sr": null, "total_efficiency_1e-9_per_cm_per_sr": null, "lines": [{"frequency_cm-1": 93, "symmetry": "Eg", "area_percent_of_strongest": null, "kinetic_energy_and_motion": "Ni 53%, O 25%, Ti 22%"}, {"frequency_cm-1": 160, "symmetry": "Eg", "area_percent_of_strongest": null, "kinetic_energy_and_motion": "Ni 69%, O 18%"}, {"frequency_cm-1": 170, "symmetry": "A1g", "area_percent_of_strongest": null, "kinetic_energy_and_motion": "Ni 61%, O 25%"}, {"frequency_cm-1": 203, "symmetry": "Eg", "area_percent_of_strongest": null, "kinetic_energy_and_motion": "Ni 47%, Ti 31%, O 22%"}, {"frequency_cm-1": 213, "symmetry": "A1g", "area_percent_of_strongest": null, "kinetic_energy_and_motion": "Ti 60%, O 34%"}, {"frequency_cm-1": 215, "symmetry": "Eg", "area_percent_of_strongest": null, "kinetic_energy_and_motion": "Ni 79%"}, {"frequency_cm-1": 232, "symmetry": "A1g", "area_percent_of_strongest": null, "kinetic_energy_and_motion": "Ni 69%, Ti 19%"}, {"frequency_cm-1": 248, "symmetry": "Eg", "area_percent_of_strongest": null, "kinetic_energy_and_motion": "Ni 56%, Ti 26%, O 19%"}, {"frequency_cm-1": 290, "symmetry": "Eg", "area_percent_of_strongest": null, "kinetic_energy_and_motion": "Ni 54%, O 24%, Ti 22%"}, {"frequency_cm-1": 300, "symmetry": "A1g", "area_percent_of_strongest": null, "kinetic_energy_and_motion": "Ni 59%, Ti 26%"}, {"frequency_cm-1": 301, "symmetry": "Eg", "area_percent_of_strongest": null, "kinetic_energy_and_motion": "O 97%"}, {"frequency_cm-1": 314, "symmetry": "A1g", "area_percent_of_strongest": null, "kinetic_energy_and_motion": "Ni 74%, Ti 16%"}, {"frequency_cm-1": 323, "symmetry": "Eg", "area_percent_of_strongest": null, "kinetic_energy_and_motion": "O 97%; stretches Ni–O"}, {"frequency_cm-1": 344, "symmetry": "Eg", "area_percent_of_strongest": null, "kinetic_energy_and_motion": "O 94%; stretches Ni–O"}, {"frequency_cm-1": 352, "symmetry": "Eg", "area_percent_of_strongest": null, "kinetic_energy_and_motion": "O 91%; stretches Ni–O"}, {"frequency_cm-1": 375, "symmetry": "Eg", "area_percent_of_strongest": null, "kinetic_energy_and_motion": "O 89%; stretches Ni–O"}, {"frequency_cm-1": 395, "symmetry": "A1g", "area_percent_of_strongest": null, "kinetic_energy_and_motion": "O 92%; stretches Ni–O"}, {"frequency_cm-1": 398, "symmetry": "Eg", "area_percent_of_strongest": null, "kinetic_energy_and_motion": "O 89%; stretches Ni–O"}, {"frequency_cm-1": 416, "symmetry": "A1g", "area_percent_of_strongest": null, "kinetic_energy_and_motion": "O 87%; stretches Ni–O"}, {"frequency_cm-1": 454, "symmetry": "Eg", "area_percent_of_strongest": null, "kinetic_energy_and_motion": "O 97%; stretches Ni–O"}, {"frequency_cm-1": 482, "symmetry": "Eg", "area_percent_of_strongest": null, "kinetic_energy_and_motion": "O 94%"}, {"frequency_cm-1": 486, "symmetry": "A1g", "area_percent_of_strongest": null, "kinetic_energy_and_motion": "O 91%"}, {"frequency_cm-1": 508, "symmetry": "Eg", "area_percent_of_strongest": null, "kinetic_energy_and_motion": "O 100%"}, {"frequency_cm-1": 548, "symmetry": "Eg", "area_percent_of_strongest": null, "kinetic_energy_and_motion": "O 98%; stretches Ni–O"}, {"frequency_cm-1": 561, "symmetry": "A1g", "area_percent_of_strongest": null, "kinetic_energy_and_motion": "O 96%; stretches Ni–O"}, {"frequency_cm-1": 576, "symmetry": "A1g", "area_percent_of_strongest": null, "kinetic_energy_and_motion": "O 98%; stretches Ni–O"}, {"frequency_cm-1": 636, "symmetry": "Eg", "area_percent_of_strongest": null, "kinetic_energy_and_motion": "O 70%, Ti 30%; stretches Ti–O"}, {"frequency_cm-1": 638, "symmetry": "A1g", "area_percent_of_strongest": null, "kinetic_energy_and_motion": "O 71%, Ti 29%; stretches Ti–O"}, {"frequency_cm-1": 638, "symmetry": "Eg", "area_percent_of_strongest": null, "kinetic_energy_and_motion": "O 67%, Ti 33%; stretches Ti–O"}, {"frequency_cm-1": 731, "symmetry": "A1g", "area_percent_of_strongest": null, "kinetic_energy_and_motion": "O 98%"}, {"frequency_cm-1": 766, "symmetry": "A1g", "area_percent_of_strongest": null, "kinetic_energy_and_motion": "O 100%"}, {"frequency_cm-1": 792, "symmetry": "A1g", "area_percent_of_strongest": null, "kinetic_energy_and_motion": "O 74%, Ti 25%; stretches Ti–O"}], "optical_modes_by_where_symmetry_allows_them": {"Raman": "14A1g + 18Eg", "infrared": "18A2u + 24Eu", "neither Raman nor infrared": "6A1u + 4A2g"}, "mean_electronic_permittivity_in_PBEsol": null}, "structure": {"cell": {"a": 5.904, "c": 14.375}, "sites": [["Ni", "1a", 0, 0, 0], ["Ni", "2d", "1/3", "2/3", 0.3324], ["Ni", "3e", 0.5, 0, 0], ["Ni", "3f", 0.5, 0, 0.5], ["Ni", "6i", 0.1648, 0.8352, 0.1665], ["Ti", "2c", 0, 0, 0.3759], ["Ti", "2d", "1/3", "2/3", 0.7117], ["O", "2c", 0, 0, 0.2483], ["O", "2d", "1/3", "2/3", 0.0831], ["O", "2d", "1/3", "2/3", 0.5832], ["O", "6i", 0.1503, 0.8497, 0.9252], ["O", "6i", 0.1703, 0.8297, 0.4174], ["O", "6i", 0.4965, 0.5035, 0.247]], "relaxed_in": "r²SCAN+U (U = 2.4 eV on Ni and 1.4 eV on Ti)", "starting_structure": "a calculated one from the Materials Project"}, "ground_state": {"method": "r²SCAN+U", "program": "dft", "energy_above_hull_meV_per_atom": 0, "magnetic_order": "ferrimagnetic"}, "notes_on_the_results": {"notes": ["By the unsettled areas, the line of largest area, at 576 cm⁻¹ and of symmetry A1g, has an efficiency of 7817 × 10⁻⁹ per cm and steradian, and 33% of the area of all the lines. Together, they have 23852 × 10⁻⁹ per cm and steradian.", "The line at 766 cm⁻¹ is 95% as strong as the strongest, so a small error could make them change places.", "In the vibration at 576 cm⁻¹, with the largest move of an atom taken as 0.1 Å, the first-order changes of length include −0.04 to +0.09 Å for Ni–O (1.88 to 2.10 Å long, and changing most at 1.88).", "For the three strongest lines by the unsettled areas, the sites with at least 15% of the kinetic energy are: O4 (94%) in the A1g line at 576 cm⁻¹; O5 (48%) and O6 (30%) in the A1g line at 766 cm⁻¹; O4 (74%) and O2 (20%) in the A1g line at 561 cm⁻¹. An element's sites are numbered in the structure's order.", "With a least direct gap of only 0.68 eV in PBEsol, the Raman strengths are rough, and in our test a gap of 1.2 eV gave ZnO the wrong strongest line. They grow fast as a gap narrows, so any error in the gap shows in them, and a laser of 2.33 eV that is near the real gap, or above it, gives other strengths, by resonance.", "A separate calculation of its harmonic spectrum, by frozen waves, found no imaginary mode at its own wavevectors."]}, "run_times": {"this_property": ["r²SCAN+U finite-difference Γ-point phonons with their ground state (43 atoms, 50 k-points, spin-polarised): 55 min on 16 vCPUs (Intel Xeon).", "PBEsol single point, 2 runs (43 atoms, 36 k-points, spin-polarised): 33 to 65 s each on 4 vCPUs (Intel Xeon).", "PBEsol single point (43 atoms, 144 k-points, spin-polarised): 18 s on 16 vCPUs (Intel Xeon).", "PBEsol DFPT Raman tensors and χ⁽²⁾ with their ground state (43 atoms, 32 k-points, 256-point k-mesh for the field's response in a reduced basis, spin-polarised): 5.2 h on 32 vCPUs (Intel Xeon).", "PBEsol single point with band energies, 3 runs (43 atoms, 144 k-points, spin-polarised): from 20 s (bands at 34 k-points) to 28 s (bands at 11 k-points) on 16 vCPUs, summing to 72 s.", "Together these used 183 vCPU-hours."]}}